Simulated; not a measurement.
{"formula": "Nb6Fe16Si7", "space_group": "Fm-3m", "property": "orbital make-up of the electronic states", "method": {"name": "r²SCAN, with Löwdin's projections of the states", "program": "our DFT code", "known_error": "In our tests on 61 crystals, our DFT code and VASP agreed within 0.05 eV on a centre and 1 point on a share nine times in ten, but another choice of orbitals often changes a share by 10 to 60% of itself, and typically moves a centre by 0.1 eV, or by 0.3 for an early metal's d and 0.7 for a metal's p."}, "notes": ["Our DFT code projects the states on free atoms' orbitals, made orthogonal by Löwdin's method, and our own script averages over energy, so counts and shares are approximate.", "A shell's centre is the mean energy of the middle 80% of its filled states, over all its element's atoms, and its marks are the means around their 10% and 90% points. Its count includes its share of the bonds, so a formally empty shell has one too.", "Energies are from the Fermi level, and states are counted down to −12 eV, or −17 for Nb 4d and Si 3p. A shell may have gaps between its marks, so its centre is a mean and needn't be a level. Weight in a distant band can pull a mark far out, and the centre too.", "Densities of states are of both spins, and are converged to about 5%, except beside narrow peaks and in dips. Those at the Fermi level are averaged over about 0.1 eV, so beside a steep edge they take in its tail.", "The rest of the states lies in shells that aren't named, such as most elements' outer s, or in no orbital, as between the atoms. Most metals' empty p shells aren't projected on, so their neighbours' counts and shares take in part of that weight.", "The remaining notes are on the crystal's structure and ground state.", "r²SCAN puts the magnetic metals Cr, Fe and Co too low in energy beside many of their compounds, so one that has been made can seem unstable, most of all where that element is among its competing phases.", "r²SCAN can give a metal moments that are too large, or that the real one lacks, and can choose the wrong order."], "caution": "The crystal's structure or ground state is in some doubt; see the notes after the results.", "structure": {"cell": {"a": 11.38}, "sites": [["Nb", "24e", 0.3013, 0, 0], ["Fe", "32f", 0.1193, 0.1193, 0.1193], ["Fe", "32f", 0.3286, 0.3286, 0.3286], ["Si", "4a", 0, 0, 0], ["Si", "24d", 0, 0.25, 0.25]], "relaxed_in": "r²SCAN", "starting_structure": "a calculated one from the Materials Project"}, "values": {"filled_shells": {"Nb 4d": {"electrons_per_atom": 4.3, "centre_eV": -2.29, "lower_mark_eV": -5.5, "upper_mark_eV": -0.5}, "Fe 3d": {"electrons_per_atom": 6.8, "centre_eV": -2.72, "lower_mark_eV": -4.9, "upper_mark_eV": -0.8}, "Si 3p": {"electrons_per_atom": 3.2, "centre_eV": -4.37, "lower_mark_eV": -6.4, "upper_mark_eV": -1.4}}, "states_at_the_fermi_level_per_eV_per_atom": 0.6, "mean_states_per_eV_per_atom_in_ranges_from_the_fermi_level": {"−1.5 to 0 eV": 0.84, "−0.3 to 0 eV": 0.62, "0 to 0.3 eV": 0.55, "0 to 1.5 eV": 0.8}, "shares_at_the_fermi_level_percent": {"Fe 3d": 63, "Nb 4d": 22, "Si 3p": 6, "the rest": 10}, "states_at_the_fermi_level_per_eV_per_atom_of_its_element": {"Nb 4d": 0.63, "Fe 3d": 0.68, "Si 3p": 0.14}}, "ground_state": {"method": "r²SCAN", "program": "our DFT code", "energy_above_hull_meV_per_atom": 76, "magnetic_order": "antiferromagnetic"}, "notes_on_the_results": {"notes": ["Within 1.5 eV of the Fermi level the density of states, per eV and atom and averaged over about 0.1 eV, is highest (1.16) at the lower end of that range. Within 1.5 eV of the Fermi level it is lowest (0.52) at +0.20 eV.", "The remaining notes are on the crystal's structure and ground state.", "In its magnetic order, a distortion strains the crystal by up to 0.6% and shifts atoms by up to 0.05 Å, which is averaged out in the structure that is given."]}, "run_times": {"this_property": ["Our DFT code, r²SCAN single point with density of states (58 atoms, 100 k-points, 384-point k-mesh for the density of states, spin-polarised): 6.1 min on 16 vCPUs (AMD EPYC)."]}}